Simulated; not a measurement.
{"formula": "MnVSe4", "space_group": "C2/m", "property": "orbital make-up of the electronic states", "method": {"name": "r²SCAN+rVV10, with Löwdin's projections of the states", "program": "our DFT code", "known_error": "In our tests on 61 crystals, our DFT code and VASP agreed within 0.05 eV on a centre and 1 point on a share nine times in ten, but another choice of orbitals often changes a share by 10 to 60% of itself, and typically moves a centre by 0.1 eV, or by 0.3 for an early metal's d and 0.7 for a metal's p."}, "notes": ["Our DFT code projects the states on free atoms' orbitals, made orthogonal by Löwdin's method, and our own script averages over energy, so counts and shares are approximate.", "A shell's centre is the mean energy of the middle 80% of its filled states, over all its element's atoms, and its marks are the means around their 10% and 90% points. Its count includes its share of the bonds, so a formally empty shell has one too.", "Energies are from the Fermi level, and states are counted down to −12 eV, or −17 for V 3d and Se 4p. A shell may have gaps between its marks, so its centre is a mean and needn't be a level. Weight in a distant band can pull a mark far out, and the centre too.", "Densities of states are of both spins, and are converged to about 5%, except beside narrow peaks and in dips. Those at the Fermi level are averaged over about 0.1 eV, so beside a steep edge they take in its tail.", "The rest of the states lies in shells that aren't named, such as most elements' outer s, or in no orbital, as between the atoms. Most metals' empty p shells aren't projected on, so their neighbours' counts and shares take in part of that weight.", "These states are calculated without spin–orbit coupling, which would split Se 4p.", "The remaining notes are on the crystal's structure and ground state.", "Without a U, r²SCAN+rVV10 can turn an insulating sulfide or selenide with moments into a metal, as r²SCAN did GaV₄S₈ in our tests, though most such metals had no gap in HSE06 either.", "r²SCAN+rVV10 can give a metal moments that are too large, or that the real one lacks, and can choose the wrong order."], "values": {"filled_shells": {"Mn 3d": {"electrons_per_atom": 5.4, "centre_eV": -3.43, "lower_mark_eV": -4.8, "upper_mark_eV": -1.8}, "V 3d": {"electrons_per_atom": 3.7, "centre_eV": -2.11, "lower_mark_eV": -5.4, "upper_mark_eV": -0.4}, "Se 4p": {"electrons_per_atom": 4.5, "centre_eV": -3.04, "lower_mark_eV": -5.1, "upper_mark_eV": -1.1}}, "states_at_the_fermi_level_per_eV_per_atom": 0.31, "mean_states_per_eV_per_atom_in_ranges_from_the_fermi_level": {"−1.5 to 0 eV": 0.54, "−0.3 to 0 eV": 0.35, "0 to 0.3 eV": 0.31, "0 to 1.5 eV": 0.57}, "shares_at_the_fermi_level_percent": {"Se 4p": 52, "V 3d": 40, "Mn 3d": 5, "the rest": 3}, "states_at_the_fermi_level_per_eV_per_atom_of_its_element": {"Mn 3d": 0.095, "V 3d": 0.75, "Se 4p": 0.24}}, "structure": {"cell": {"a": 13.204, "b": 3.461, "c": 6.166, "beta": 118.14}, "sites": [["Mn", "2a", 0, 0, 0], ["V", "2d", 0, 0.5, 0.5], ["Se", "4i", 0.1247, 0, 0.455], ["Se", "4i", 0.376, 0, 0.04]], "relaxed_in": "r²SCAN+rVV10", "starting_structure": "a calculated one from the Alexandria database"}, "ground_state": {"method": "r²SCAN+rVV10", "program": "our DFT code", "energy_above_hull_meV_per_atom": 6, "magnetic_order": "ferromagnetic"}, "notes_on_the_results": {"notes": ["Within 1.5 eV of the Fermi level the density of states, per eV and atom and averaged over about 0.1 eV, is highest (0.96) at +1.35 eV. Within 1.5 eV of the Fermi level it is lowest (0.31) at the Fermi level."]}, "run_times": {"this_property": ["Our DFT code, r²SCAN+rVV10 single point with density of states (6 atoms, 847 k-points, 4,800-point k-mesh for the density of states, spin-polarised): 2.1 min on 16 vCPUs (AMD EPYC)."]}}